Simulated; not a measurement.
{"property": "hyperfine couplings of a paramagnetic defect, as ESR and ENDOR would see them", "host": "rutile TiO₂", "formula": "TiO2", "defect": "Al on a site of Ti", "symbol": "Al_Ti", "charge": 1, "spin_S": "1", "method": "Every coupling is calculated by DFT, and not measured, in the plane-wave PAW program VASP 6.6.1 (a patched build), with the tensors as in Szász, Hornos, Marsman and Gali (Phys. Rev. B 88, 075202). Each is under its method's name: the screened hybrid HSE06; DD-PBE0, an unscreened hybrid with a share of 1/ε∞ = 0.143 of exact exchange (with ε∞ from r²SCAN in our DFT code); the meta-GGA r²SCAN; or the GGA PBEsol. With less exact exchange a trapped carrier tends to spread further. The cell has 144 sites, on r²SCAN's lattice from our DFT code, with the Γ point alone, a cutoff of 400 eV and the PAW files Al_GW, O and Ti_sv. The starting structure and the spin came from an earlier search over sites, shapes and spins, in r²SCAN and HSE06 in our DFT code. HSE06 relaxed it at that spin, aiming at forces under 0.05 eV/Å. Each method was then made self-consistent at that one structure and spin, from HSE06's orbitals. The contact term includes VASP's perturbative term for the core's polarisation at O and Ti, which VASP finds with a GGA's potential in every method. It leaves out the frozen core's polarisation at Al. No zero-field splitting is given, since this method can't give one for spins on heavier atoms or on separate anions. The calculation is scalar-relativistic, with no spin–orbit coupling, and so has no g shift and no orbital term. It has no vibrations either. Nuclear spins, moments and abundances are from EasySpin's table, after Stone (IAEA INDC(NDS)-0658 and 0650).", "lab_check": "For nuclei other than transition-metal guests' own, the method passed its check against 73 measured couplings of 45 centres: HSE06's median error in a coupling's size was 7%, with 65 within 30%. DD-PBE0's was 7%, r²SCAN's 10% and PBEsol's 19%. HSE06's median error in 16 measured quadrupole couplings' sizes was 8%, and 58 of 71 centres had the point group of their source's model. Signs weren't checked, and many of the measured values were read from abstracts or from others' tables. Another 8 measured centres have no finished calculation.", "known_error": "In tests in HSE06 on a few centres, the largest coupling of the atom with the most spin changed by up to 7% in a cell twice as large (5 centres, in SiC, AlN, Si₃N₄ and HfO₂), by up to 3% with a higher cutoff and finer grids (9 centres), and by under 1% when relaxed further (10). In the first two of those tests, weaker couplings changed by up to 11% and 6%. All of those were at the Γ point. For five more centres in smaller cells of InGaZnO₄, In₂O₃ and ZnO, three of them at a mean-value point, the higher cutoff and finer grids changed none by over 4%. In narrower gaps the spin reaches further, and the errors are larger: for Se⁺ in Si, in PBEsol, 512 sites on a mesh changed the nearest Si's coupling by about 20%, and a weaker one by over a factor of two. Each PAW file was tested on a few small radicals or free ions, against all-electron X2C in PySCF in the same functional, with the coupling's operator by our own code. Each isotope below has VASP's error in a for the worst test with s-like spin, and for the worst with pure p or d spin, whose a comes from polarisation alone, where there was such a test. Those errors are percentages of the all-electron HSE06 value, and a positive one lies on the side away from zero. With p or d spin, much of r²SCAN's and PBEsol's difference from HSE06 in a is this error in the core's treatment, so b and the atoms' spins compare the functionals more fairly. The field gradients weren't tested in that way. Quadrupole couplings of B, Zn, Ga, Ge and In may be somewhat off. Searching 61 defects again, with three times the random moves, found a lower state at 7 of their 183 stable charges (4%).", "definitions": "Couplings are for H = S·A·I, with the state's whole spin S, and include the sign of the isotope's magnetic moment. The isotropic part a is the contact term. The axial part b is half of the dipolar principal value of largest size, so an axial tensor has a + 2b along its axis and a − b across it. At g = 2, 28.0 MHz splits a line by 1 mT. Vzz is the electric field gradient's principal value of largest size, and η is |Vxx − Vyy|/|Vzz|. In the methods other than HSE06, b and Vzz are from the principal values whose axes lie nearest to HSE06's. An atom's spin is the net spin, in electrons, of all the space that is nearer to it than to any other atom, so a vacancy's is shared among its neighbours. The parts by angular momentum are those within its PAW sphere, which misses much of a diffuse orbital and can take in some of a neighbour's. Places are in Å from the defect's middle. They and the axes are in the Cartesian frame of the primitive cell below. A small v is a vacancy.", "notes": ["The quadrupole coupling of Al may be somewhat too small, through its PAW file."], "structure_in_HSE06": {"in_words": "One Al lies on a 6-fold site of Ti, with 6 O at 1.87 to 1.95 Å.", "atoms_as_element_x_y_z_spin": ["Al 0.00 0.00 0.00 -0.01", "O -0.88 0.89 -1.39 0.00", "O 0.89 -0.88 -1.39 0.00", "O -1.35 -1.35 0.10 0.04", "O 1.35 1.35 0.13 0.06", "O -0.89 0.90 1.49 0.87", "O 0.89 -0.89 1.49 0.87"]}, "spin_on_all_atoms_by_element": {"HSE06": {"Al": -0.01, "O": 2.11, "Ti": -0.09}, "DD-PBE0": {"Al": -0.01, "O": 2.12, "Ti": -0.11}, "r²SCAN": {"Al": -0.01, "O": 2.13, "Ti": -0.12}, "PBEsol": {"Al": -0.01, "O": 2.15, "Ti": -0.14}}, "isotopes": {"²⁷Al": {"I": "5/2", "γ/2π_MHz/T": 11.103, "Q_barn": 0.1466, "natural_abundance_percent": 100.0, "tests_on_radicals": {"with s-like spin": {"all_electron_a_in_HSE06_MHz": 640, "VASP's_error_percent": {"HSE06": -1, "r²SCAN": -5, "PBEsol": 0}}, "with pure p spin": {"all_electron_a_in_HSE06_MHz": -118, "VASP's_error_percent": {"HSE06": 4, "r²SCAN": 11, "PBEsol": -4}}, "VASP's_error_in_b_in_HSE06_percent": 0}}, "¹⁷O": {"I": "5/2", "γ/2π_MHz/T": -5.774, "Q_barn": -0.0256, "natural_abundance_percent": 0.038, "tests_on_radicals": {"with s-like spin": {"all_electron_a_in_HSE06_MHz": -275, "VASP's_error_percent": {"HSE06": 3, "r²SCAN": 15, "PBEsol": 6}}, "with pure p spin": {"all_electron_a_in_HSE06_MHz": -58.8, "VASP's_error_percent": {"HSE06": 5, "r²SCAN": 69, "PBEsol": 19}}, "VASP's_error_in_b_in_HSE06_percent": 2}}, "⁴⁷Ti": {"I": "5/2", "γ/2π_MHz/T": -2.404, "Q_barn": 0.302, "natural_abundance_percent": 7.44, "tests_on_radicals": {"with pure d spin": {"all_electron_a_in_HSE06_MHz": 54.8, "VASP's_error_percent": {"HSE06": 21, "r²SCAN": -7}}, "with s-like spin": {"all_electron_a_in_HSE06_MHz": -40.1, "VASP's_error_percent": {"HSE06": -18, "r²SCAN": 28, "PBEsol": -20}}, "VASP's_error_in_b_in_HSE06_percent": 6}}}, "about_the_shells": "No symmetry was imposed on the runs. The approximate point group has those of the crystal's operations that keep the nearby atoms within 0.07 Å (0.2 Å in a flexible network, if its bonds match), and the main spins and their couplings within 15%, in HSE06 or on a mesh if one was run. Spins and tensors are averaged over it, since the supercell and its k-point often have less symmetry than the defect. Where they split like nuclei by more than that, the group found is too low. A shell is the nuclei of one element that lie about as far from the defect's middle and whose principal values match within about 5% of the largest, by symmetry or by chance. Its values are their mean, and its place, neighbours and axis are those of one of them. Only the defect's own atoms, those with the most spin and the most strongly coupled are given, and none that lies nearly as close to the defect's image in the next cell. The values are for one frozen structure, whose spin can be gathered on fewer atoms than ESR finds. A real centre that hops or tunnels between like distortions shows their average, and one on another of the host's sites may differ.", "approximate_point_group": "Cs", "shells": [{"nucleus": "²⁷Al", "count": 1, "role": "the defect's own", "place_Å": "0.00 0.00 0.00", "from_the_nearest_atom_with_the_most_spin_Å": 1.95, "neighbours": "6 O at 1.87 to 1.95 Å", "spin_on_each_atom": {"HSE06": -0.013, "DD-PBE0": -0.012, "r²SCAN": -0.014, "PBEsol": -0.009}, "spin_in_its_sphere_in_HSE06": {"s": -0.005, "p": -0.008, "d": -0.003}, "isotropic_a_MHz": {"HSE06": -19.3, "DD-PBE0": -18.5, "r²SCAN": -19.1, "PBEsol": -16.7}, "axial_b_MHz": {"HSE06": -0.58, "DD-PBE0": -0.53, "r²SCAN": -0.48, "PBEsol": -0.33}, "principal_values_in_HSE06_MHz": [-20.5, -19.2, -18.3], "axis_of_b_in_HSE06": "0.71 0.71 0.00", "quadrupole_coupling_eQVzz/h_MHz": {"HSE06": -1.39, "DD-PBE0": -1.56, "r²SCAN": -1.54, "PBEsol": -1.96}, "η_in_HSE06": 0.92}, {"nucleus": "¹⁷O", "count": 2, "role": "the one with the most spin in HSE06", "place_Å": "-0.89 0.90 1.49", "neighbours": "1 Al at 1.95 Å and 2 Ti at 2.15 Å", "spin_on_each_atom": {"HSE06": 0.874, "DD-PBE0": 0.813, "r²SCAN": 0.796, "PBEsol": 0.62}, "spin_in_its_sphere_in_HSE06": {"s": 0.013, "p": 0.701}, "isotropic_a_MHz": {"HSE06": -25.6, "DD-PBE0": -20.3, "r²SCAN": -48.5, "PBEsol": -11.9}, "core's_part_of_a_in_HSE06_MHz": 55.5, "axial_b_MHz": {"HSE06": -65.0, "DD-PBE0": -60.9, "r²SCAN": -59.8, "PBEsol": -45.3}, "principal_values_in_HSE06_MHz": [-156, 39.9, 38.9], "axis_of_b_in_HSE06": "0.72 0.70 0.00", "quadrupole_coupling_eQVzz/h_MHz": {"HSE06": -14.1, "DD-PBE0": -12.9, "r²SCAN": -12.6, "PBEsol": -8.69}, "η_in_HSE06": 0.08}, {"nucleus": "¹⁷O", "count": 1, "place_Å": "1.35 1.35 0.13", "from_the_nearest_atom_with_the_most_spin_Å": 2.66, "neighbours": "2 Ti at 1.87 to 2.06 Å and 1 Al at 1.92 Å", "spin_on_each_atom": {"HSE06": 0.057, "DD-PBE0": 0.071, "r²SCAN": 0.074, "PBEsol": 0.084}, "spin_in_its_sphere_in_HSE06": {"s": 0.002, "p": 0.051}, "isotropic_a_MHz": {"HSE06": -6.62, "DD-PBE0": -5.9, "r²SCAN": -8.24, "PBEsol": -5.09}, "core's_part_of_a_in_HSE06_MHz": 4.19, "axial_b_MHz": {"HSE06": 2.66, "DD-PBE0": 3.16, "r²SCAN": 3.3, "PBEsol": 3.44}, "principal_values_in_HSE06_MHz": [-9.8, -8.76, -1.31], "axis_of_b_in_HSE06": "0.47 0.47 0.74", "quadrupole_coupling_eQVzz/h_MHz": {"HSE06": -2.1, "DD-PBE0": -1.96, "r²SCAN": -1.82, "PBEsol": -1.71}, "η_in_HSE06": 0.69}, {"nucleus": "¹⁷O", "count": 1, "place_Å": "-1.35 -1.35 0.10", "from_the_nearest_atom_with_the_most_spin_Å": 2.68, "neighbours": "2 Ti at 1.90 to 2.01 Å and 1 Al at 1.91 Å", "spin_on_each_atom": {"HSE06": 0.045, "DD-PBE0": 0.056, "r²SCAN": 0.059, "PBEsol": 0.068}, "spin_in_its_sphere_in_HSE06": {"s": 0.002, "p": 0.04}, "isotropic_a_MHz": {"HSE06": -6.27, "DD-PBE0": -5.71, "r²SCAN": -7.59, "PBEsol": -5.07}, "core's_part_of_a_in_HSE06_MHz": 3.29, "axial_b_MHz": {"HSE06": 2.13, "DD-PBE0": 2.53, "r²SCAN": 2.68, "PBEsol": 2.84}, "principal_values_in_HSE06_MHz": [-9.31, -7.49, -2.02], "axis_of_b_in_HSE06": "-0.46 -0.46 0.75", "quadrupole_coupling_eQVzz/h_MHz": {"HSE06": -1.96, "DD-PBE0": -1.8, "r²SCAN": -1.64, "PBEsol": -1.52}, "η_in_HSE06": 0.97}, {"nucleus": "¹⁷O", "count": 2, "place_Å": "-1.36 -1.36 2.99", "from_the_nearest_atom_with_the_most_spin_Å": 2.75, "neighbours": "3 Ti at 1.92 to 2.04 Å", "spin_on_each_atom": {"HSE06": 0.05, "DD-PBE0": 0.06, "r²SCAN": 0.062, "PBEsol": 0.071}, "spin_in_its_sphere_in_HSE06": {"s": 0.002, "p": 0.045}, "isotropic_a_MHz": {"HSE06": -5.46, "DD-PBE0": -4.82, "r²SCAN": -6.69, "PBEsol": -4.19}, "core's_part_of_a_in_HSE06_MHz": 3.7, "axial_b_MHz": {"HSE06": 2.36, "DD-PBE0": 2.74, "r²SCAN": 2.84, "PBEsol": 2.99}, "principal_values_in_HSE06_MHz": [-8.42, -7.22, -0.74], "axis_of_b_in_HSE06": "0.49 0.49 0.72", "quadrupole_coupling_eQVzz/h_MHz": {"HSE06": -1.7, "DD-PBE0": -1.56, "r²SCAN": -1.45, "PBEsol": -1.3}, "η_in_HSE06": 0.89}, {"nucleus": "¹⁷O", "count": 4, "place_Å": "-3.18 1.41 0.09", "from_the_nearest_atom_with_the_most_spin_Å": 2.73, "neighbours": "3 Ti at 1.95 to 1.96 Å", "spin_on_each_atom": {"HSE06": 0.019, "DD-PBE0": 0.025, "r²SCAN": 0.027, "PBEsol": 0.036}, "spin_in_its_sphere_in_HSE06": {"s": 0.001, "p": 0.018}, "isotropic_a_MHz": {"HSE06": -1.64, "DD-PBE0": -1.53, "r²SCAN": -2.29, "PBEsol": -1.28}, "core's_part_of_a_in_HSE06_MHz": 1.44, "axial_b_MHz": {"HSE06": -1.84, "DD-PBE0": -2.33, "r²SCAN": -2.42, "PBEsol": -2.94}, "principal_values_in_HSE06_MHz": [-5.32, 0.24, 0.18], "axis_of_b_in_HSE06": "0.79 -0.44 0.42", "quadrupole_coupling_eQVzz/h_MHz": {"HSE06": 1.72, "DD-PBE0": 1.48, "r²SCAN": 1.38, "PBEsol": 1.12}, "η_in_HSE06": 0.74}, {"nucleus": "⁴⁷Ti", "count": 1, "place_Å": "0.00 -0.01 3.23", "from_the_nearest_atom_with_the_most_spin_Å": 2.15, "neighbours": "6 O at 1.83 to 2.15 Å", "spin_on_each_atom": {"HSE06": -0.033, "DD-PBE0": -0.033, "r²SCAN": -0.035, "PBEsol": -0.03}, "spin_in_its_sphere_in_HSE06": {"s": -0.002, "p": -0.005, "d": -0.029}, "isotropic_a_MHz": {"HSE06": 3.06, "DD-PBE0": 2.69, "r²SCAN": 4.02, "PBEsol": 2.2}, "core's_part_of_a_in_HSE06_MHz": -0.8, "axial_b_MHz": {"HSE06": -0.08, "DD-PBE0": -0.08, "r²SCAN": -0.06, "PBEsol": -0.05}, "principal_values_in_HSE06_MHz": [3.19, 3.09, 2.91], "axis_of_b_in_HSE06": "-0.03 -0.03 1.00", "quadrupole_coupling_eQVzz/h_MHz": {"HSE06": 21.9, "DD-PBE0": 20.5, "r²SCAN": 20.3, "PBEsol": 16.5}, "η_in_HSE06": 0.76}, {"nucleus": "⁴⁷Ti", "count": 2, "place_Å": "-2.37 2.45 1.55", "from_the_nearest_atom_with_the_most_spin_Å": 2.15, "neighbours": "6 O at 1.84 to 2.15 Å", "spin_on_each_atom": {"HSE06": -0.019, "DD-PBE0": -0.021, "r²SCAN": -0.022, "PBEsol": -0.021}, "spin_in_its_sphere_in_HSE06": {"s": -0.001, "p": -0.003, "d": -0.018}, "isotropic_a_MHz": {"HSE06": 1.42, "DD-PBE0": 1.26, "r²SCAN": 1.97, "PBEsol": 1.08}, "core's_part_of_a_in_HSE06_MHz": -0.47, "axial_b_MHz": {"HSE06": -0.08, "DD-PBE0": -0.08, "r²SCAN": -0.1, "PBEsol": -0.08}, "principal_values_in_HSE06_MHz": [1.55, 1.45, 1.27], "axis_of_b_in_HSE06": "0.00 0.02 1.00", "quadrupole_coupling_eQVzz/h_MHz": {"HSE06": -18.2, "DD-PBE0": -16.2, "r²SCAN": -16.0, "PBEsol": -11.3}, "η_in_HSE06": 0.46}], "agreement_between_methods": {"about": "Each is against HSE06. The overlap is 1 − Σ|s − s′|/Σ(|s| + |s′|) over all atoms, and is 1 where their spins are the same. The counts and the mean are over the shells above that have a principal value of 5 MHz or more in HSE06, and the mean is of the changes' sizes, in the principal value whose axis lies nearest to that of HSE06's largest.", "DD-PBE0": {"overlap_of_the_atoms'_spins": 0.94, "shells_with_the_same_sign_of_a": "6 of 6", "same_strongest_shell": true, "mean_change_in_the_largest_principal_value_percent": 9}, "r²SCAN": {"overlap_of_the_atoms'_spins": 0.92, "shells_with_the_same_sign_of_a": "6 of 6", "same_strongest_shell": true, "mean_change_in_the_largest_principal_value_percent": 14}, "PBEsol": {"overlap_of_the_atoms'_spins": 0.75, "shells_with_the_same_sign_of_a": "6 of 6", "same_strongest_shell": true, "mean_change_in_the_largest_principal_value_percent": 24}}, "host_crystal": {"space_group": "P4_2/mnm", "primitive_cell_Å": ["0.0000 0.0000 2.9532", "4.5962 0.0000 0.0000", "0.0000 4.5962 0.0000"], "supercell_matrix": [[3, 0, 2], [-3, 2, 0], [-3, 0, 2]], "nearest_image_Å": 12.8}, "run_times": ["a rough start in PBEsol or PBEsol+U, an HSE06 relaxation, and the couplings in HSE06 and then in the three other methods, in VASP (144 atoms): 5,878 s on 16 vCPUs (AMD EPYC)."]}